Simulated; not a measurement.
{"formula": "NaRhBr4", "space_group": "C2/m", "property": "one free layer's structure and bands, and the energy to peel it off the crystal", "method": {"name": "r²SCAN+rVV10, with HSE06 for the gap that is marked so", "program": "dft", "known_error": "In our tests its exfoliation energies lay within the wide scatter of measurements for three crystals and 35% under the one measurement for a fourth, the gaps of 11 monolayers were on average a fifth narrower than tunnelling spectra give on a substrate (which itself narrows them), and the ionisation energies of three dichalcogenides were within 0.15 eV of the usual values on a substrate, so that with the narrow gaps their affinities came out 0.4 to 0.6 eV too large, while wide-gap BN's ionisation energy was 1.5 eV too small. Those tests were all without HSE06."}, "notes": ["Here k is in the reciprocal vectors of the layer's cell.", "The layer's values leave out spin–orbit coupling.", "The shortest contact between the crystal's layers is Br–Br.", "The layer was relaxed with about 14 Å of vacuum between its images, keeping its symmetry, and wasn't tested for distortions or unstable vibrations. Its cell is converged to about 0.3% by its stress, with any steps made between relaxations in fixed cells.", "The space group and the ground state are the bulk crystal's, as are the sizes of the errors in the later notes, though their warnings about the method hold for the layer too."], "caution": "Some of these results are doubtful; see the notes after them.", "values": {"exfoliation_energy_meV_per_Å2": 16.2, "exfoliation_energy_meV_per_atom": 72, "layer_band_gap_eV": 0.98, "layer_gap_is_direct": false, "layer_least_direct_gap_eV": 1.5, "layer_valence_top_at": "Γ", "layer_conduction_bottom_at": "a point near k = (0.25, 0.18)", "layer_band_gap_hse06_eV": 2.03, "layer_ionisation_energy_eV": 6.33, "layer_electron_affinity_eV": 5.34, "layer_magnetic_order": "none", "layer_thickness_between_outermost_nuclei_Å": 2.97, "layer_strain_when_freed_percent": {"least": -0.7, "greatest": -0.2}, "layer_spacing_in_the_crystal_Å": 5.76, "shortest_contact_between_layers_Å": 3.62}, "structure": {"free_layer": {"layer_group_in_its_standard_setting": "p2/m11", "cell": {"a": 3.755, "b": 7.1, "gamma": 90.0}, "columns": ["element", "x", "y", "height_Å"], "atoms": [["Na", 0.0, 0.0, 0.0], ["Rh", 0.5, 0.5, 0.0], ["Br", 0.5, 0.7839, -1.485], ["Br", 0.0, 0.3693, -1.386], ["Br", 0.0, 0.6307, 1.386], ["Br", 0.5, 0.2161, 1.485]], "relaxed_in": "r²SCAN+rVV10"}, "bulk_crystal": {"cell": {"a": 11.818, "b": 3.761, "c": 7.149, "beta": 102.87}, "sites": [["Na", "2a", 0, 0, 0], ["Rh", "2d", 0, 0.5, 0.5], ["Br", "4i", 0.1183, 0, 0.4107], ["Br", "4i", 0.3701, 0, 0.1709]], "relaxed_in": "r²SCAN+rVV10", "starting_structure": "a calculated one from the Alexandria database"}}, "ground_state": {"method": "r²SCAN+rVV10", "program": "dft", "energy_above_hull_meV_per_atom": 59, "magnetic_order": "none"}, "notes_on_the_results": {"notes": ["Where the edges lie is less sure than the gap, since other valleys may come close.", "In HSE06, by the DFT code, at the same positions and without spin–orbit coupling, the layer's gap is 2.03 eV, indirect by 0.43 eV. The crystal's gap in HSE06 is 1.97 eV.", "The remaining notes are on the crystal's structure and ground state.", "In our tests on compounds of Rh, Ir, Pd, Pt or Au with oxygen or a halogen, so narrow a gap in r²SCAN+rVV10 was typically 45 to 65% narrower than HSE06's, which may itself be too wide."]}, "run_times": {"this_property": ["r²SCAN+rVV10 single point, 13 runs (6 atoms): from 15 s (40 k-points, cell with vacuum) to 31 s (280 k-points) on 4 vCPUs (Intel Xeon), summing to 5.1 min.", "r²SCAN+rVV10 single point (6 atoms, 280 k-points): 7 s on 16 vCPUs (Intel Xeon).", "r²SCAN+rVV10 relaxation in a fixed cell, 4 runs (6 atoms, 40 k-points, cell with vacuum): from 7 s (5 steps) to 11 s (4 steps) on 16 vCPUs (Intel Xeon), summing to 36 s.", "r²SCAN+rVV10 single point with band energies, 2 runs (6 atoms, 40 k-points, cell with vacuum): 9 s (bands at 65 k-points) and 11 s (bands at 97 k-points) on 16 vCPUs (Intel Xeon).", "HSE06 single point with band energies (6 atoms, 32 k-points, bands at 6 k-points, cell with vacuum): 24 s on 32 vCPUs (Intel Xeon).", "HSE06 single point with band energies (6 atoms, 108 k-points, bands at 9 k-points): 28 s on 16 vCPUs (Intel Xeon).", "Together these used 57 vCPU-minutes."]}}